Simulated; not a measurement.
{"formula": "AgVO3", "space_group": "P2_1/m", "property": "lattice thermal conductivity", "of": {"temperature_K": 600}, "method": {"name": "the phonons' Boltzmann equation with three-phonon, four-phonon and isotope scattering, and wave-like tunnelling between branches, on forces from r²SCAN", "program": "The DFT code, phono3py 4.13 and FourPhonon 1.3, with our own scripts for the force constants", "known_error": "In our tests near 300 K, some in PBEsol, crystals that were too anharmonic for this method or had imaginary modes came out at 0.3 to 4 times the measured value."}, "notes": ["The crystal is taken as perfectly ordered, and any mixing of its elements on one kind of site, as in a solid solution, would usually lower the conductivity, and greatly if their masses differ widely.", "An element's sites are numbered in the order in which the structure lists them.", "Wavevectors q are in the reciprocal axes of the conventional cell.", "The remaining notes are on the crystal's structure and ground state.", "r²SCAN puts Cu's and Ag's filled d levels too high, so such a compound's gap is typically 0.8 to 1.5 eV too narrow, and can close."], "caution": "Some of these results are doubtful; see the notes after them.", "structure": {"cell": {"a": 5.648, "b": 3.612, "c": 7.625, "beta": 107.59}, "sites": [["Ag", "2e", 0.1247, 0.25, 0.3479], ["V", "2e", 0.4479, 0.25, 0.8265], ["O", "2e", 0.1611, 0.25, 0.6776], ["O", "2e", 0.5315, 0.25, 0.0999], ["O", "2e", 0.6558, 0.25, 0.7124]], "relaxed_in": "r²SCAN", "starting_structure": "a calculated one from the Open Quantum Materials Database"}, "values": {"conductivity_W_per_m_K": null}, "ground_state": {"method": "r²SCAN", "program": "dft", "energy_above_hull_meV_per_atom": 7, "magnetic_order": "none"}, "notes_on_the_results": {"notes": ["The conductivity isn't settled, since at 600 K the calculated widths of its phonons are on average 23.4% of their frequencies, counting none as over 100%, and we trust this perturbation theory only up to 8%. Without four-phonon scattering, whose calculated rates are unsure once they are so high, the mean width would be 10.9%. The fitted force constants give no imaginary phonon.", "The solution itself came to 1.06 W/(m K), as a mean over directions. That and the figures below may be far off, and count as no values. In our tests, crystals that were too anharmonic mostly came out at 0.4 to 0.9 times their measured conductivities, but CuI at 4 times. The force constants were fitted to the forces in 142 randomly displaced supercells, with Born charges found by perturbation theory with r²SCAN.", "By direction, the solution came to 0.90 W/(m K) along a, 1.69 along b and 0.63 along c, and its principal values are 0.59, 0.90 and 1.69. The lowest lies 4° from the normal to a and b.", "The heat capacity is 2.57 MJ/(m³ K). In displacements as large as classical thermal motion's, the cubic forces are 23% of the harmonic ones. The strongest bonds set that figure, which says little of a loosely held atom. Over all the modes, most of which carry little heat, the phonons' widths are on average 23.4% of their frequencies, and would be 10.9% without four-phonon scattering. Four-phonon collisions make 44% of the scattering of those that carry the heat.", "Half of the heat is carried by phonons below 267 cm⁻¹, and nine tenths below 684, in a spectrum that reaches 914 and whose widest gap runs from 424 to 471. Half is carried by free paths of over 0.57 nm, in modes that hold 7.5% of the heat capacity. Half is carried by phonons that are faster than 2.4 km/s, and half by those that live longer than 0.15 ps. These medians follow whichever modes still carry the heat, so more scattering can raise them. Those figures are of the mean over directions. In the worst one, half of the heat is carried by modes that hold 0.76% of the heat capacity, and the carriers' velocities have a median component that way of 1.3 km/s, and their lifetimes a median of 0.31 ps. In the best, those are 5.7%, 2.6 km/s and 0.15 ps.", "By frequency, in steps of 100 cm⁻¹ from zero, the shares of the heat are 35, 9, 7, 13, 3, 11, 12 and 4%, with 5% above 800. By branch, counted from the lowest at each wavevector, the first 6 carry 9, 9, 7, 4, 3 and 2%, and the other 24 together 66%.", "These are the 8 modes with the largest shares of the heat on this mesh of 945 wavevectors, each with its number of equivalent wavevectors, its frequency, speed and lifetime, and their joint share: branch 25 at q = (1/9, 1/15, 0), ×4, 610 cm⁻¹, 18 km/s, 0.15 ps, 1.2%; branch 3 at q = (1/9, 0, 0), ×2, 31 cm⁻¹, 4.5 km/s, 1.6 ps, 0.8%; branch 1 at q = (1/9, 1/15, 0), ×4, 13 cm⁻¹, 1.9 km/s, 5.2 ps, 0.8%; branch 25 at q = (1/9, 1/15, −1/7), ×4, 612 cm⁻¹, 16 km/s, 0.11 ps, 0.7%; branch 1 at q = (1/9, 0, 0), ×2, 9 cm⁻¹, 1.8 km/s, 6.9 ps, 0.6%; branch 1 at q = (0, 1/15, 0), ×2, 9 cm⁻¹, 1.9 km/s, 6.5 ps, 0.6%; branch 1 at q = (1/9, 1/15, −1/7), ×4, 16 cm⁻¹, 1.8 km/s, 4.2 ps, 0.5%; branch 2 at q = (1/9, 1/15, 0), ×4, 26 cm⁻¹, 2.6 km/s, 1.9 ps, 0.5%. The modes nearest Γ also stand for the longer waves that the mesh misses, so their shares, and those of the lowest frequencies, depend on the mesh. The four-phonon rates are sampled at random, so the lifetime and share of a mode that is scattered mostly that way can be far off.", "It would be 54% higher without four-phonon scattering, the same with one isotope of each element, and 2% lower by relaxation times, which treat every collision as resisting the flow. Tunnelling between modes gives 56% of it, or 0.60 W/(m K), which is left out of the shares of the heat above. In grains of 100 nm, whose walls scatter every phonon, it is 1.06 W/(m K), or 100% as much. That includes 0.60 W/(m K) of tunnelling, which was calculated again with the walls' scattering added to the modes' widths. Of the heat in those grains, tunnelling aside, half is carried below 271 cm⁻¹ and nine tenths below 688, and the lowest three branches carry 24%. With tunnelling, the conductivity within such a grain is 0.89 W/(m K) along a, 1.69 along b and 0.63 along c. Tunnelling isn't calculated again for the mean values without four-phonon scattering and with one isotope of each element, but is held at 0.60 W/(m K).", "By the fitted force constants, the lowest optical mode at Γ is 26 cm⁻¹, moving the atoms mostly along a, with 59% of its kinetic energy on Ag, 27% on O (13% on O3 and 10% on O1) and 14% on V; and the lowest mode of the waves that double the cell, at q = (0, 0, 1/2), is 16 cm⁻¹, moving the atoms mostly along a, with 57% of its kinetic energy on Ag, 22% on O and 21% on V. Under 40 cm⁻¹ the fit can be off by tens of cm⁻¹, and can hide a weak instability. A mode can be low because its atoms are heavy, so these shares needn't show which atom is held most loosely.", "At 600 K its phonons are strongly damped. Heat then also shifts their frequencies, which is left out, and can change the value by a third or more. The widths and the four-phonon share may be too high, and the conductivity too low, since the crystal has stiff bonds, with phonons up to 914 cm⁻¹, and where such bonds swing, as in a molecular ion, this method can overstate four-phonon scattering.", "In its harmonic spectrum, by frozen waves, a mode at Γ or on the zone's boundary is too soft, beside the calculation's noise, to be sure of its frequency or that it's real.", "The remaining notes are on the crystal's structure and ground state.", "The crystal lies 7 meV per atom above another structure of this formula, one from the Materials Project in space group Cm."]}, "run_times": {"this_property": ["Drawing of randomly displaced supercells: 2 s on 4 vCPUs (Intel Xeon).", "r²SCAN single point, 98 runs: from 6 s (50 atoms, 2×2×2 k-mesh) to 28 s (50 atoms, 10 k-points) on 16 vCPUs, summing to 18 min.", "r²SCAN single point, 48 runs: from 14 s (30 atoms, 12 k-points) to 35 s (40 atoms, 10 k-points) on 4 vCPUs, summing to 18 min.", "r²SCAN DFPT permittivity and Born charges with their ground state (10 atoms, 96 k-points, further k-points of its own for the field's response): 12 s on 16 vCPUs (AMD EPYC).", "phono3py and FourPhonon, phonon Boltzmann transport with three-phonon scattering and randomly sampled four-phonon processes, after a fit of force constants to given forces (10 atoms, 945 three-phonon q-points): 4.7 min on 16 vCPUs (AMD EPYC).", "Together these used 7.2 vCPU-hours."]}}